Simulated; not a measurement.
{"material": "amorphous SiO₂/largely crystalline HfO₂ with an oxide layer of 75% Ga and 25% Al", "family": "dipole layers between amorphous silica and largely crystalline hafnia", "design": {"dopant": "Al", "codopant": "Ga", "share": 75}, "added_cations_1e14_per_cm2": {"Al": 1.81, "Ga": 5.44}, "method": "Learned potentials made this structure. NEP89 quenched the two films, and PET-MAD relaxed them, and then, with every mass set to 25 u, melted the middle of the stack at 5000 K, held it at 3200 K for 4.5 ps, cooled it to 1400 K in 9 ps and then to 100 K, and relaxed it. r²SCAN at 500 eV (PAW, Γ point, dipole correction) then relaxed it for up to 12 steps, towards 0.12 eV/Å. Atoms tagged 0 stayed where the potentials put them, and those tagged 2 moved as one body. The undoped stacks' and crystalline oxides' values were calculated beforehand in the DFT code, with the same PAW files. A threshold shift is the vacuum step of a blank, which is the same stack with a layer of HfO₂, less this stack's.", "check_against_measurements": "This method missed its check: for six elements, differences between mean shifts were 0.32 V off, where 0.25 was allowed and predicting no change gives 0.44. That supports a large change's direction, and not its size. The other quantities are unchecked. Measured with Al alone, in other stacks: +40 mV for each 10¹⁴/cm² (Suarez-Segovia et al., IEEE Electron Device Letters), and +0.12 V for 0.56 nm of its oxide (Zheng et al., IEEE Transactions on Electron Devices, 2022). No measured shift was compared for Ga.", "limits": "There is no silicon channel, gate metal or fixed charge, and the layer was put at the interface by hand. The potentials have no explicit long-range electrostatics. PET-MAD's energies favour large dipoles more than r²SCAN's do, so it probably exaggerates differences between layers. The slab's free faces can set its gap. The melt's height is fixed by an assumed volume for each oxide, which the added thickness mostly repeats.", "note": "This is one small glass. Its step scatters from glass to glass by 0.6 to 1.2 V, depending on the layer, so only the mean of many is a prediction. A state's shares are as the DFT code divides it among the atoms, and another division would give other shares.", "zero_of_the_shifts": "The blank only adds HfO₂ to HfO₂, which should shift nothing, yet its vacuum step lies 0.26 ± 0.05 V from that of the stack with no layer, for an unknown cause. So the zero of these shifts is unsure by about that much, and those from the blank were mostly more negative than the measured ones.", "threshold_shift_of_all_cells_V": {"mean": 0.098, "standard_error": 0.073, "cells": 128, "mean_from_the_stack_with_no_layer": 0.363}, "r2SCAN": {"vacuum_step_hafnia_less_silica_eV": -1.04, "slab_gap_eV": 3.929, "highest_filled_state_shares": {"O": 0.94, "Si": 0.0, "Hf": 0.05, "Ga": 0.01, "Al": 0.0}, "lowest_empty_state_shares": {"O": 0.57, "Si": 0.08, "Hf": 0.16, "Ga": 0.17, "Al": 0.02}, "threshold_shift_V": -0.299, "largest_force_left_eV_per_angstrom": 0.086, "dopants": {"Al": {"effective_coordination_number": 4.06, "oxygen_bond_angstrom": 1.814, "share_of_its_oxygens_on_Si": 0.57, "share_of_its_oxygens_on_Hf": 0.43}, "Ga": {"effective_coordination_number": 4.12, "oxygen_bond_angstrom": 1.875, "share_of_its_oxygens_on_Si": 0.39, "share_of_its_oxygens_on_Hf": 0.65}}, "Si_O_Si_bridges": 42, "oxygens_on_one_Si": 12, "O_O_bonds": 0}, "structure_from_the_learned_potentials": {"cell_angstrom": [10.5, 10.5, 29.0], "elements": "O Si O O O O Si O O O Si O O O Si O O Si O Si O Si O O O Si O Si Si O Si Si O O O O Si O O O O O Si O O O O O Si Si Si Si O O O O O O O O Si O O Si Si Si O O Si O Si O Hf O O O Hf Hf Hf O O O Hf Hf O O O Hf Hf O O Hf O O O O Hf O O Hf Hf Hf O O O O O O Hf O Hf O O O O O Hf O Hf Hf O Hf O Hf O O O O O O Hf O Hf O O O O O Hf Hf O O O O Ga Ga Ga Ga Al Ga O Al O O O Ga O O O O O O O O", "tags": "10101111011001011011101010001011110111000010000100101010010000010110110022222221112212211212111112211222112221112121212121212121221122121211121111111111111111111111", "positions_angstrom": [[5.356, 3.172, 11.719], [9.276, 6.598, 8.972], [1.984, 9.938, 11.329], [2.996, 5.014, 5.255], [7.584, 1.161, 11.305], [7.845, 9.953, 13.274], [9.72, 3.344, 13.75], [8.834, 2.011, 13.454], [1.563, 6.036, 6.986], [8.931, 6.076, 10.466], [1.353, 9.679, 12.804], [9.256, 2.443, 7.54], [2.486, 1.594, 8.98], [6.821, 6.109, 19.904], [8.118, 1.306, 7.429], [0.951, 8.178, 13.165], [7.139, 5.756, 16.123], [5.619, 5.34, 8.526], [2.596, 10.092, 13.89], [3.516, 9.68, 10.731], [4.909, 5.852, 12.419], [3.418, 9.474, 7.509], [0.809, 2.924, 13.836], [8.483, 7.932, 8.454], [5.671, 8.348, 13.212], [4.455, 5.193, 5.958], [5.246, 6.572, 5.596], [1.819, 4.564, 6.323], [6.387, 9.624, 13.919], [4.248, 5.209, 7.616], [4.475, 7.388, 12.661], [1.068, 2.269, 9.725], [9.667, 4.334, 12.446], [1.011, 9.317, 16.089], [0.328, 7.123, 8.919], [6.549, 9.22, 15.482], [9.068, 0.428, 13.754], [1.52, 2.817, 11.192], [0.644, 3.569, 8.827], [4.739, 2.2, 7.672], [10.146, 8.079, 6.545], [4.772, 8.794, 6.934], [8.616, 4.695, 11.269], [6.522, 4.073, 8.007], [7.016, 1.912, 6.395], [3.622, 9.763, 9.112], [6.17, 6.789, 8.054], [0.016, 0.066, 13.101], [5.922, 2.996, 6.916], [5.887, 7.631, 6.681], [8.411, 1.809, 10.084], [8.675, 8.676, 7.028], [4.421, 0.356, 11.37], [8.685, 10.321, 7.077], [10.077, 1.445, 9.942], [0.257, 4.085, 6.22], [2.465, 3.141, 6.844], [7.234, 4.954, 12.04], [2.119, 8.528, 7.362], [7.323, 1.287, 8.844], [10.026, 3.853, 7.673], [3.101, 0.407, 6.776], [5.366, 3.873, 5.656], [2.536, 5.754, 14.226], [0.922, 7.451, 7.425], [5.708, 4.724, 11.581], [3.386, 7.092, 13.855], [9.201, 5.213, 8.073], [1.943, 3.285, 12.689], [5.416, 5.247, 10.079], [3.167, 1.871, 7.524], [7.318, 8.254, 6.191], [9.721, 2.409, 22.215], [8.366, 9.413, 23.676], [3.116, 5.909, 23.685], [8.366, 5.909, 23.677], [9.734, 5.908, 22.208], [7.064, 4.157, 23.314], [9.734, 9.41, 22.207], [9.266, 5.937, 20.082], [3.439, 6.33, 17.948], [9.329, 0.809, 17.991], [1.819, 7.659, 23.315], [7.071, 7.66, 23.307], [1.404, 4.334, 17.649], [8.308, 0.673, 21.725], [5.916, 2.411, 23.743], [2.567, 2.974, 16.249], [8.0, 7.716, 19.668], [3.058, 4.152, 21.734], [1.077, 1.839, 16.89], [1.811, 0.661, 23.322], [9.309, 3.983, 15.14], [3.996, 9.263, 19.871], [6.145, 7.637, 17.935], [6.854, 9.426, 19.83], [5.18, 9.475, 18.171], [0.664, 2.409, 23.745], [5.587, 4.157, 21.93], [5.606, 2.404, 18.23], [0.035, 2.702, 18.341], [4.482, 5.91, 22.213], [0.338, 4.157, 21.932], [5.926, 5.914, 23.735], [1.475, 10.13, 19.056], [9.502, 2.386, 20.095], [3.07, 7.662, 21.731], [5.586, 0.663, 21.931], [4.469, 2.411, 22.222], [8.966, 3.978, 17.948], [2.901, 0.824, 19.689], [4.229, 5.887, 20.111], [5.927, 9.408, 23.737], [1.37, 6.414, 15.299], [5.596, 7.661, 21.919], [4.246, 2.553, 20.109], [7.064, 0.662, 23.314], [1.684, 2.502, 19.594], [4.481, 9.411, 22.215], [0.066, 9.32, 18.0], [3.107, 2.412, 23.703], [2.625, 7.306, 19.648], [8.308, 4.15, 21.726], [7.924, 4.387, 19.689], [0.674, 5.913, 23.739], [1.112, 7.549, 18.176], [3.115, 9.412, 23.687], [4.241, 0.832, 18.242], [0.338, 0.664, 21.932], [3.056, 0.673, 21.736], [2.88, 4.184, 19.528], [6.701, 0.432, 17.828], [1.813, 4.156, 23.321], [8.358, 2.411, 23.694], [6.18, 4.367, 18.346], [0.348, 7.66, 21.922], [6.985, 2.334, 19.69], [8.321, 7.662, 21.721], [8.058, 0.582, 19.66], [7.605, 7.622, 16.225], [9.495, 9.395, 19.989], [0.674, 9.407, 23.738], [3.383, 1.194, 15.574], [1.673, 5.7, 20.054], [1.763, 6.092, 17.122], [7.961, 4.182, 16.332], [5.85, 1.431, 11.709], [0.367, 7.969, 14.857], [2.648, 10.018, 15.814], [5.398, 6.025, 18.591], [9.065, 0.275, 15.371], [3.778, 0.97, 13.824], [8.448, 3.442, 10.24], [6.999, 2.574, 16.503], [3.087, 4.651, 15.266], [7.983, 1.005, 16.579], [3.809, 9.165, 16.78], [5.52, 0.54, 13.66], [2.123, 4.921, 12.877], [3.214, 2.447, 13.18], [8.8, 8.168, 17.798], [3.814, 3.388, 17.716], [3.905, 8.191, 11.354], [9.156, 7.66, 15.1]]}, "structure_after_r2SCAN": {"cell_angstrom": [10.5, 10.5, 29.0], "elements": "O Si O O O O Si O O O Si O O O Si O O Si O Si O Si O O O Si O Si Si O Si Si O O O O Si O O O O O Si O O O O O Si Si Si Si O O O O O O O O Si O O Si Si Si O O Si O Si O Hf O O O Hf Hf Hf O O O Hf Hf O O O Hf Hf O O Hf O O O O Hf O O Hf Hf Hf O O O O O O Hf O Hf O O O O O Hf O Hf Hf O Hf O Hf O O O O O O Hf O Hf O O O O O Hf Hf O O O O Ga Ga Ga Ga Al Ga O Al O O O Ga O O O O O O O O", "tags": "10101111011001011011101010001011110111000010000100101010010000010110110022222221112212211212111112211222112221112121212121212121221122121211121111111111111111111111", "positions_angstrom": [[5.233, 3.204, 11.73], [9.276, 6.598, 8.972], [1.892, 9.778, 11.105], [2.996, 5.014, 5.255], [7.454, 1.199, 11.243], [7.865, 9.938, 13.044], [9.722, 3.329, 13.606], [8.962, 1.996, 13.079], [1.563, 6.036, 6.986], [8.87, 6.094, 10.448], [1.273, 9.508, 12.579], [9.256, 2.443, 7.54], [2.486, 1.594, 8.98], [6.713, 5.852, 19.532], [8.118, 1.306, 7.429], [0.822, 8.017, 12.886], [7.062, 5.54, 15.806], [5.619, 5.34, 8.526], [2.536, 9.894, 13.626], [3.472, 9.672, 10.712], [4.974, 5.894, 12.429], [3.418, 9.474, 7.509], [0.829, 2.995, 13.812], [8.483, 7.932, 8.454], [5.693, 8.308, 13.342], [4.455, 5.193, 5.958], [5.246, 6.572, 5.596], [1.819, 4.564, 6.323], [6.464, 9.668, 13.808], [4.248, 5.209, 7.616], [4.496, 7.406, 12.679], [1.048, 2.245, 9.708], [9.739, 4.385, 12.351], [0.92, 9.117, 15.8], [0.328, 7.123, 8.919], [6.744, 9.428, 15.4], [9.106, 0.427, 13.49], [1.546, 2.724, 11.179], [0.644, 3.569, 8.827], [4.739, 2.2, 7.672], [10.146, 8.079, 6.545], [4.772, 8.794, 6.934], [8.613, 4.696, 11.238], [6.522, 4.073, 8.007], [7.016, 1.912, 6.395], [3.622, 9.763, 9.112], [6.17, 6.789, 8.054], [0.014, -0.015, 12.83], [5.922, 2.996, 6.916], [5.887, 7.631, 6.681], [8.379, 1.822, 10.082], [8.675, 8.676, 7.028], [4.182, 0.446, 11.489], [8.685, 10.321, 7.077], [10.048, 1.445, 9.936], [0.257, 4.085, 6.22], [2.465, 3.141, 6.844], [7.238, 4.86, 12.044], [2.119, 8.528, 7.362], [7.323, 1.287, 8.844], [10.026, 3.853, 7.673], [3.101, 0.407, 6.776], [5.366, 3.873, 5.656], [2.5, 5.71, 14.082], [0.922, 7.451, 7.425], [5.701, 4.728, 11.588], [3.326, 7.085, 13.774], [9.201, 5.213, 8.073], [1.965, 3.27, 12.636], [5.431, 5.256, 10.081], [3.167, 1.871, 7.524], [7.318, 8.254, 6.191], [9.635, 2.124, 21.901], [8.28, 9.128, 23.361], [3.029, 5.624, 23.371], [8.279, 5.623, 23.363], [9.647, 5.623, 21.894], [6.978, 3.871, 23.0], [9.647, 9.125, 21.892], [9.169, 5.647, 19.772], [3.346, 6.053, 17.652], [9.204, 0.469, 17.664], [1.733, 7.373, 23.001], [6.984, 7.374, 22.992], [1.283, 4.078, 17.344], [8.221, 0.388, 21.411], [5.83, 2.126, 23.429], [2.482, 2.731, 15.826], [7.923, 7.434, 19.364], [2.971, 3.866, 21.42], [1.032, 1.605, 16.546], [1.725, 0.376, 23.008], [9.162, 3.849, 14.973], [3.883, 8.974, 19.579], [6.003, 7.396, 17.562], [6.779, 9.126, 19.531], [5.082, 9.233, 17.926], [0.577, 2.124, 23.43], [5.5, 3.872, 21.616], [5.481, 2.137, 17.94], [-0.056, 2.419, 17.99], [4.395, 5.624, 21.898], [0.251, 3.871, 21.618], [5.839, 5.629, 23.421], [1.363, 9.932, 18.708], [9.428, 2.048, 19.764], [2.984, 7.376, 21.417], [5.499, 0.378, 21.616], [4.383, 2.125, 21.908], [8.836, 3.672, 17.67], [2.773, 0.593, 19.386], [4.155, 5.607, 19.792], [5.84, 9.122, 23.422], [1.216, 6.27, 15.029], [5.51, 7.376, 21.604], [4.148, 2.3, 19.787], [6.978, 0.377, 23.0], [1.575, 2.256, 19.27], [4.394, 9.126, 21.9], [-0.046, 9.063, 17.721], [3.021, 2.127, 23.389], [2.549, 7.032, 19.35], [8.222, 3.865, 21.412], [7.81, 4.122, 19.385], [0.588, 5.628, 23.425], [1.052, 7.31, 17.88], [3.029, 9.127, 23.372], [4.112, 0.556, 17.957], [0.251, 0.378, 21.617], [2.97, 0.388, 21.422], [2.781, 3.921, 19.188], [6.567, 0.233, 17.66], [1.726, 3.871, 23.007], [8.272, 2.126, 23.38], [6.093, 4.109, 17.955], [0.262, 7.375, 21.608], [6.88, 2.112, 19.416], [8.235, 7.376, 21.407], [7.964, 0.353, 19.353], [7.485, 7.403, 15.922], [9.423, 9.094, 19.67], [0.587, 9.121, 23.424], [3.356, 0.916, 15.325], [1.593, 5.432, 19.753], [1.664, 5.819, 16.827], [7.746, 3.9, 16.118], [5.764, 1.478, 11.732], [0.222, 7.814, 14.582], [2.587, 9.786, 15.572], [5.282, 5.764, 18.221], [9.129, 0.366, 15.085], [3.715, 0.781, 13.54], [8.444, 3.451, 10.2], [6.847, 2.256, 16.186], [3.024, 4.632, 15.148], [7.776, 0.614, 16.247], [3.764, 8.891, 16.472], [5.546, 0.533, 13.524], [2.201, 4.89, 12.692], [3.161, 2.416, 13.294], [8.708, 7.833, 17.465], [3.691, 3.088, 17.364], [4.017, 8.256, 11.366], [8.986, 7.572, 14.743]]}, "run_times": ["melt and quench of 2 cells with the learned potential PET-MAD, 64 runs (164 atoms): 2,758 to 4,999 s each on 4 vCPUs (AMD EPYC, Intel Xeon).", "r²SCAN relaxation, 128 runs (164 atoms): 114 to 558 s each on 16 vCPUs (AMD EPYC, Intel Xeon).", "HSE06 single point, 4 runs (164 atoms): 427 to 525 s each on 16 vCPUs (AMD EPYC)."]}